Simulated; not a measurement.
{"formula": "Y4N2S3", "space_group": "Pnnm", "property": "point defect", "of": {"defect": "Mg on Y's site", "site": ["Y", "4g", 0.213, 0.4366, 0]}, "method": {"name": "DD-RSH-CAM supercell at one k-point, with the atoms held where r²SCAN left them after a search in PBEsol, and corrected for its size", "program": "VASP 6.6.1, with our DFT code for the band gap and the permittivities, and pydefect 0.10.1 for the correction", "known_error": "Four deep acceptors' levels were 0.4 to 1.2 eV deeper than measured."}, "notes": ["Each charge's spin was chosen at a k-point that splits degenerate levels, and in PBEsol unless another came close there, so a higher one may be the true one. Only the nearest neighbours are listed, so longer bonds may be left out.", "The remaining notes are on the crystal's structure and ground state.", "The gap in r²SCAN is typically 20 to 30% too narrow, by our tests."], "caution": "Some of these results are doubtful; see the notes after them.", "values": {"host_band_gap_eV": 2.54, "stable_charges": [2, -1], "further_charges_may_be_stable": true, "transition_levels": [{"charges": "+2/-1", "above_valence_band_eV": 1.35, "below_conduction_band_eV": 1.19}]}, "structure": {"cell": {"a": 6.567, "b": 14.654, "c": 3.807}, "sites": [["Y", "4g", 0.213, 0.4366, 0], ["Y", "4g", 0.2849, 0.1552, 0], ["N", "4g", 0.1231, 0.5835, 0], ["S", "2a", 0, 0, 0], ["S", "4g", 0.2974, 0.7972, 0]], "relaxed_in": "r²SCAN", "starting_structure": "a calculated one from the Materials Project"}, "ground_state": {"method": "r²SCAN", "program": "our DFT code", "energy_above_hull_meV_per_atom": 42, "magnetic_order": "none"}, "notes_on_the_results": {"notes": ["Charges from +3 to −1 were calculated, in a supercell of 72 atoms whose images lie 10.1 Å apart. There, at one mean-value k-point, away from Γ, VASP relaxed 19 defect structures with PBEsol, and then, with r²SCAN, the best at each charge that the defect held. A relaxation stops, often at its first step in the second functional, once it is predicted to gain under 4 meV more in the first or 8 meV in the second, and that gain is counted. One that runs out of steps may have up to 50 meV left. The size correction (after Kumagai and Oba) uses a static permittivity of 14.9 to 16.5 by axis. Of two sites it is on the one that is lowest at a charge of −1, by 0.07 eV in PBEsol. Its other charges were started only there, and on another site its levels may differ.", "VASP then ran DD-RSH-CAM on six of the defect's structures and on the perfect cell, with the atoms held. Those are the states that were stable in r²SCAN or might become so, and the hybrid hasn't tested any other charge. The valence-band top is the perfect cell's highest level, moved by r²SCAN's step from its k-point to the true top, and the gap of 2.5 eV is DD-RSH-CAM's by our DFT code. DD-RSH-CAM's share of exact exchange falls from 100% at short range to 16% at long range, which is the inverse of the crystal's electronic permittivity, and is half way between at 0.4 Å.", "A charge of +3 isn't counted, since in r²SCAN the last carrier at +3 lies on the host, and is repelled by the defect.", "As the Fermi level rises through the gap, the defect's charge seems to go from +3 to +2, then −1. (+3/+2) isn't settled, and came out 0.89 eV above the valence-band top and 1.64 eV below the conduction-band bottom. (+2/−1) lies 1.35 eV above the valence-band top and 1.19 eV below the conduction-band bottom. It takes more than one electron at once (negative U), and there the charge +1 lies 0.02 eV higher and 0 lies 0.32 eV higher.", "Counting from the valence-band top, the study from r²SCAN's energies, in HSE06's gap of 2.1 eV, has (+3/+2) at 0.47 eV; (+2/+1) at 0.97 eV; (+1/−1) at 0.97 eV. That puts (+3/+2) 1.65 eV, (+2/+1) 1.16 eV and (+1/−1) 1.16 eV below HSE06's conduction-band bottom. Not all of that study's levels are settled.", "At a charge of −1, it has 2 N at 2.10 Å and 4 S at 2.81 to 2.93 Å, where Y had 2 N at 2.23 Å and 4 S at 2.79 to 2.84 Å. At a charge of +2, with one unpaired electron and 83% of the atoms' spin on two N, it has 2 N at 2.14 to 2.17 Å and 4 S at 2.55 to 2.68 Å, where Y had 2 N at 2.23 Å and 4 S at 2.79 to 2.84 Å, and lies 0.4 Å off the site, and 2 N atoms have moved 0.9 to 1.0 Å off their sites, and two N have formed a bond of 1.38 Å. At a charge of +3, with two unpaired electrons and 85% of the atoms' spin on two N, it has 2 N at 2.24 to 2.29 Å and 4 S at 2.54 to 2.61 Å, where Y had 2 N at 2.23 Å and 4 S at 2.79 to 2.84 Å, and lies 0.5 Å off the site, and 2 N atoms have moved 0.8 Å off their sites, and two N have formed a bond of 1.32 Å.", "At a charge of +3, DD-RSH-CAM leaves a force of 1.7 eV/Å, net of any in the perfect cell, on an atom, so that state might gain up to some tenths of an eV by relaxing.", "In r²SCAN another spin lay about as low at a charge of +3. The hybrid wasn't run with that spin, so such a charge may be more stable than it seems here.", "The remaining notes are on the crystal's structure and ground state.", "The crystal lies 42 meV per atom above another structure of this formula, one from the Materials Project in space group C2/m."]}, "run_times": {"this_property": ["Our DFT code, r²SCAN DFPT permittivity and Born charges with their ground state (18 atoms, 40 k-points, further k-points of its own for the field's response): 42 s on 16 vCPUs (Intel Xeon).", "Our DFT code, RPA@r²SCAN dielectric matrix at one q-point with its ground state (18 atoms, 2 k-points, 1,528 empty bands, 150 eV screening cutoff): 55 s on 16 vCPUs (Intel Xeon).", "Our DFT code, DD-RSH-CAM single point (18 atoms, 40 k-points): 2.2 min on 16 vCPUs (Intel Xeon).", "Our DFT code, DD-RSH-CAM's screened stand-in single point with band energies (18 atoms, 40 k-points, bands at 3 k-points): 4.2 min on 16 vCPUs (Intel Xeon).", "Our DFT code, r²SCAN single point (18 atoms, 24 k-points): 20 s on 4 vCPUs (Intel Xeon).", "Our DFT code, HSE06 single point with band energies (18 atoms, 40 k-points, bands at 3 k-points): 3.3 min on 16 vCPUs (Intel Xeon).", "Our DFT code, r²SCAN single point with band energies (18 atoms, 64 k-points, bands at 4 k-points): 29 s on 4 vCPUs (Intel Xeon).", "Our DFT code, r²SCAN DFPT Γ-point phonons, permittivity and Born charges with their ground state (18 atoms, 40 k-points, further k-points of its own for the field's response): 53 s on 16 vCPUs (Intel Xeon).", "pydefect, finite-size charge corrections, 34 runs: 2 to 3 s each on 4 vCPUs, summing to 80 s.", "Its runs, timed or not, include those on the perfect crystal, and the semilocal search for the defect's structures."]}}